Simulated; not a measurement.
{"formula": "Mg3CrBr8", "space_group": "C2/m", "property": "relaxed structure and formation energy", "method": {"name": "r²SCAN+U+rVV10 (U = 1 eV on Cr)", "program": "dft", "known_error": "On oxides and halides with a U in our tests, it missed measured formation enthalpies by 0.03 eV per atom and volumes by 2% on average. Its competing phases and elements may have used any of our builds. Put on one zero, their energies agreed within 0.13 meV per atom in nine of ten, but about one magnetic run in fifty ended in another state."}, "notes": ["A learned potential took the relaxation's first steps, and DFT finished it. No distortion of lower symmetry was looked for, except any that an order of spins or orbitals brings, so the crystal may be unstable against one.", "The hull is built from a list of measured and predicted phases of these elements, in the same method. Most of those were relaxed by a learned potential and then loosely by DFT, which in a few left the potential's cell as it was.", "The energies of the metals with a U, and of O₂, F₂ and Cl₂, each have a shift that is fitted to measured formation enthalpies.", "A label such as Mg1 counts that element's sites, in the structure's order.", "The formation energy is relative to hcp Mg, Cr's fitted energy and solid Br₂.", "Our list of phases has no other structure of this formula, so none was compared.", "Its gap is called direct or indirect in the zone of the magnetic cell, which is twice as large as the crystal's primitive cell and folds its bands.", "In our tests on five chlorides and bromides, the gap in r²SCAN with a U was up to 1.5 eV too narrow.", "r²SCAN+U+rVV10 can choose the wrong magnetic order, or give one to a crystal that really has none."], "caution": "Some of these results are doubtful; see the notes after them.", "structure": {"cell": {"a": 13.134, "b": 7.727, "c": 7.71, "beta": 125.71}, "sites": [["Mg", "2a", 0, 0, 0], ["Mg", "4e", 0.25, 0.25, 0], ["Cr", "2b", 0, 0.5, 0], ["Br", "4i", 0.2499, 0, 0.2395], ["Br", "4i", 0.2606, 0, 0.7653], ["Br", "8j", 0.0028, 0.2445, 0.7582]], "relaxed_in": "r²SCAN+U+rVV10 (U = 1 eV on Cr)", "before_relaxation": {"source": "a calculated one from the Alexandria database", "space_group": "C2/m", "cell": {"a": 13.396, "b": 7.74, "c": 8.398, "beta": 122.6}, "sites": [["Mg", "2a", 0, 0, 0], ["Mg", "4e", 0.25, 0.25, 0], ["Cr", "2b", 0, 0.5, 0], ["Br", "4i", 0.239, 0, 0.2139], ["Br", "4i", 0.263, 0, 0.7882], ["Br", "8j", 0.0114, 0.2513, 0.7881]]}}, "values": {"formation_energy_eV_per_atom": -1.514, "energy_above_hull_meV_per_atom": 10, "band_gap_eV": 1.1, "gap_is_direct": false, "least_direct_gap_eV": 1.13, "density_g_per_cm3": 3.99, "volume_Å3_per_atom": 26.47, "magnetic_order": "antiferromagnetic", "kind_of_order_is_decided_in_this_method": false, "net_moment_μB_per_formula_unit": 0.0, "dimensions_of_bonding": 2, "is_polar": false, "nearest_neighbours_Å": {"Cr–Br": 2.55, "Mg–Br": 2.64}, "neighbours": {"Mg1": "6 Br at 2.67 Å [MgBr₆ octahedron]", "Mg2": "6 Br (2 at 2.64, 2 at 2.67 and 2 at 2.71 Å) [MgBr₆ octahedron]", "Cr": "6 Br (2 at 2.55 and 4 at 2.73 Å) [CrBr₆ octahedron]", "Br1": "3 Mg at 2.67 Å", "Br2": "1 Cr at 2.55 Å and 2 Mg at 2.71 Å", "Br3": "2 Mg at 2.64 and 2.67 Å and 1 Cr at 2.73 Å"}, "shortest_distances_of_other_pairs_Å": {"Mg–Mg": 3.81, "Mg–Cr": 3.81}, "lowest_mixture_of_other_formulas": [{"formula": "MgBr2", "space_group": "P-3m1", "share_of_atoms": 0.75, "formation_energy_eV_per_atom": -1.71, "structure_is_from": "the Materials Project"}, {"formula": "CrBr2", "space_group": "C2/m", "share_of_atoms": 0.25, "formation_energy_eV_per_atom": -0.964, "structure_is_from": "the Materials Project"}], "energy_above_that_mixture_meV_per_atom": 10}, "notes_on_the_results": {"notes": ["Through its 6 Br, each Mg shares edges with 4 Mg and 2 Cr. Through its 6 Br, Cr shares edges with 6 Mg.", "The strongest bonds, judged by their lengths, form layers, and the shortest contact between those is Br–Br at 3.93 Å.", "The magnetic order is undecided, since the lowest states are too close to rank with confidence.", "The gap depends on the order: in r²SCAN+U+rVV10 and on the same k-points, another state, with a net moment of 4.0 μB per formula unit, has a gap that is 0.42 eV narrower.", "Occupations of the d shells' natural orbitals, out of 1 for each spin, with U = 1 eV on Cr: Cr, majority 0.99 × 4, 0.29 and minority 0.16, 0.10, 0.04 × 2, 0.03.", "The electrons with a U may settle in several states, and this is the lowest that a search found in this cell."]}, "run_times": {"relaxation_and_ground_state": ["The learned potential PET-OMat, first guess at the structure, which DFT may not use (12 atoms): 8 s on 4 vCPUs (AMD EPYC).", "r²SCAN+U+rVV10 single point, 2 runs (12 atoms, 3×3×3 k-mesh, spin-polarised): 23 to 30 s each on 4 vCPUs (Intel Xeon).", "r²SCAN+U+rVV10 single point, 15 runs (spin-polarised): from 5 s (12 atoms, 72 k-points, light settings) to 32 s (24 atoms, 32 k-points, light settings) on 16 vCPUs, summing to 3.8 min.", "r²SCAN+U+rVV10 search for the lowest filling of the orbitals, 2 runs (spin-polarised, light settings): 38 s (24 atoms, 4 k-points) and 45 s (12 atoms, 8 k-points) on 4 vCPUs (Intel Xeon).", "r²SCAN+U+rVV10 relaxation, 6 runs (spin-polarised): from 14 s (12 atoms, 4×4×4 k-mesh, 2 steps) to 49 s (24 atoms, 64 k-points, 2 steps) on 16 vCPUs (Intel Xeon), summing to 2.5 min.", "r²SCAN+U+rVV10 single point with band energies, 2 runs (24 atoms, 64 k-points, spin-polarised): 1.8 min (bands at 67 k-points) and 2.2 min (bands at 94 k-points) on 16 vCPUs (Intel Xeon).", "Together these used 2.9 vCPU-hours."]}}